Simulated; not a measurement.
{"formula": "ThCd2Sn", "space_group": "P4/mmm", "property": "relaxed structure and formation energy", "method": {"name": "r²SCAN", "program": "our DFT code", "known_error": "On alloys and other crystals with few anions or none in our tests, it missed measured formation enthalpies by 0.05 eV per atom and volumes by 1.5% on average. Its competing phases and elements may have used any of our builds. Put on one zero, their energies agreed within 0.13 meV per atom in nine of ten, but about one magnetic run in fifty ended in another state."}, "notes": ["A learned potential took the relaxation's first steps, and DFT finished it. No distortion of lower symmetry was looked for, except any that an order of spins or orbitals brings, so the crystal may be unstable against one.", "The values with spin–orbit coupling rest on a further run, with no atom moved. All the others leave it out. In our tests on ThN and ThTe, the coupling raised the formation energy by 0.01 eV per atom in our DFT code, but by 0.06 and 0.03 in VASP.", "The hull is built from a list of measured and predicted phases of these elements, in the same method. Most of those were relaxed by a learned potential and then loosely by DFT, which in a few left the potential's cell as it was.", "In our tests the cohesive energies of Th to Cm missed by up to 1 eV per atom.", "The states at the Fermi level are averaged over about 0.1 eV.", "The formation energy is relative to fcc Th, hcp Cd and grey Sn.", "Our list of phases has no other structure of this formula, so none was compared.", "r²SCAN puts grey tin, the reference for Sn, about 0.1 eV per atom too far below white tin, the metal (against the real difference in Mehl et al., arXiv:2010.07168). So a metal's formation energy can be about 0.1 eV too high for each Sn atom, as our fit to measured intermetallics also finds, with a wide scatter. That changes its energy above the hull only where elemental Sn is a competing phase.", "Thorium has no stable isotope, so this crystal is radioactive."], "values": {"formation_energy_eV_per_atom": -0.33, "energy_above_hull_meV_per_atom": 22, "cohesive_energy_eV_per_atom": 3.17, "band_gap_eV": 0.0, "states_at_fermi_level_per_eV_per_atom": 0.51, "unenhanced_sommerfeld_coefficient_mJ_per_K2_per_mol_of_atoms": 1.21, "density_g_per_cm3": 9.22, "volume_Å3_per_atom": 25.9, "magnetic_order": "none", "formation_energy_with_spin_orbit_eV_per_atom": -0.331, "band_gap_with_spin_orbit_eV": 0.0, "states_at_fermi_level_with_spin_orbit_per_eV_per_atom": 0.49, "dimensions_of_bonding": 3, "is_polar": false, "nearest_neighbours_Å": {"Cd–Cd": 3.24, "Th–Sn": 3.24}, "neighbours": {"Th": "4 Sn at 3.24 Å and 8 Cd at 3.37 Å [cuboctahedron]", "Cd": "4 Cd at 3.24 Å, 4 Th at 3.37 Å and 4 Sn at 3.37 Å [cuboctahedron]", "Sn": "4 Th at 3.24 Å and 8 Cd at 3.37 Å [cuboctahedron]"}, "lowest_mixture_of_other_formulas": [{"formula": "ThCd11", "space_group": "Pm-3m", "share_of_atoms": 0.545, "formation_energy_eV_per_atom": -0.122, "structure_is_from": "the Materials Project"}, {"formula": "ThSn", "space_group": "Pbcm", "share_of_atoms": 0.318, "formation_energy_eV_per_atom": -0.648, "structure_is_by_analogy": true}, {"formula": "ThSn2", "space_group": "Cmcm", "share_of_atoms": 0.136, "formation_energy_eV_per_atom": -0.583, "structure_is_from": "the Materials Project"}], "energy_above_that_mixture_meV_per_atom": 22}, "structure": {"cell": {"a": 4.577, "c": 4.947}, "sites": [["Th", "1a", 0, 0, 0], ["Cd", "2e", 0, 0.5, 0.5], ["Sn", "1c", 0.5, 0.5, 0]], "relaxed_in": "r²SCAN", "before_relaxation": {"source": "a calculated one from the Open Quantum Materials Database", "space_group": "P4/mmm", "cell": {"a": 4.581, "c": 4.953}, "sites": [["Th", "1a", 0, 0, 0], ["Cd", "2e", 0, 0.5, 0.5], ["Sn", "1c", 0.5, 0.5, 0]]}}, "notes_on_the_results": {"notes": ["The relaxed crystal is itself among the listed phases, one from OQMD.", "No lower state came from starting with parallel or opposed spins."]}, "run_times": {"relaxation_and_ground_state": ["The learned potential PET-MAD, first guess at the structure, which DFT may not use (4 atoms): 10 s on 4 vCPUs (AMD EPYC).", "Our DFT code, r²SCAN single point, 13 runs: from 7 s (4 atoms, 5×5×5 k-mesh, spin-polarised) to 30 s (8 atoms, 200 k-points, spin-polarised, light settings) on 4 vCPUs (Intel Xeon), summing to 2.9 min.", "Our DFT code, r²SCAN relaxation (4 atoms, 360 k-points, 5 steps): 15 s on 4 vCPUs (Intel Xeon).", "Our DFT code, r²SCAN relaxation (4 atoms, 2,016 k-points, 4 steps): 23 s on 16 vCPUs (Intel Xeon).", "Our DFT code, r²SCAN single point with band energies (4 atoms, 432 k-points, bands at 207 k-points): 36 s on 4 vCPUs (Intel Xeon).", "Our DFT code, r²SCAN single point with density of states (4 atoms, 1,372 k-points): 15 s on 4 vCPUs (Intel Xeon).", "Our DFT code, r²SCAN+SOC single point with density of states (4 atoms, 1,372 k-points): 9 s on 16 vCPUs (AMD EPYC).", "Together these used 25 vCPU-minutes."]}}